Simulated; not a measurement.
{"material": "amorphous Hf₅₄La₄₆ oxide", "nominal_atomic_percent": {"Hf": 19.49, "La": 16.61, "O": 63.9}, "how_its_cells_were_made": "The learned potential PET-MAD-S 1.6 cooled 6 melts of about 97 atoms (starting temperature 4200 to 4500 K) at 96 to 280 K/ps, with its pressure corrected to DFT's, to 45% of their starting temperature, and then to 300 K in a few ps. VASP, in r²SCAN+rVV10 without spin, then relaxed each glass's atoms and volume at 0 K. Springs kept the hot anions from pairing. So fast a quench leaves more disorder than a real glass has, and the composition may really crystallise or unmix.", "cell": "Number 3 of 6. One cell's values scatter about the glass's.", "atoms_in_the_cell": {"Hf": 19, "La": 16, "O": 62}, "structure": {"method": "A learned potential's quench, last relaxed in r²SCAN+rVV10 by our DFT code.", "cubic_cell_side_angstrom": 11.251, "positions_angstrom": {"Hf": [[8.74, 4.96, 1.72], [5.35, 8.28, 5.12], [7.51, 10.37, 2.58], [0.42, 8.29, 5.78], [2.62, 1.28, 10.71], [9.37, 7.78, 0.12], [0.12, 5.8, 3.54], [9.53, 10.82, 5.13], [2.75, 3.1, 2.2], [3.37, 10.69, 6.63], [0.17, 9.26, 2.5], [5.41, 0.92, 8.88], [3.63, 10.57, 2.57], [10.95, 5.18, 7.3], [3.84, 9.51, 10.32], [11.21, 2.93, 10.44], [3.05, 6.98, 3.32], [1.28, 0.68, 4.39], [10.95, 1.31, 7.74]], "La": [[6.3, 5.35, 6.68], [8.6, 7.55, 4.23], [2.64, 3.02, 7.38], [8.98, 11.17, 10.25], [5.99, 7.61, 1.09], [6.8, 8.66, 8.3], [2.9, 6.71, 7.73], [4.8, 4.46, 9.97], [5.89, 1.77, 0.95], [1.68, 6.16, 0.18], [5.62, 1.29, 4.88], [9.18, 3.2, 5.35], [0.47, 8.97, 9.34], [8.38, 4.24, 9.5], [5.62, 4.58, 3.16], [9.87, 1.88, 2.09]], "O": [[10.05, 4.15, 3.17], [1.22, 1.92, 9.14], [1.88, 5.06, 2.68], [4.52, 3.69, 1.08], [0.34, 10.14, 4.77], [1.71, 3.1, 0.32], [4.53, 1.3, 7.01], [3.29, 1.18, 1.44], [9.34, 0.96, 6.56], [2.09, 10.68, 10.36], [4.37, 4.57, 7.55], [4.18, 2.82, 3.65], [5.5, 8.33, 10.15], [6.5, 2.44, 9.84], [1.66, 6.84, 4.84], [7.76, 0.25, 4.33], [3.3, 0.17, 4.54], [8.11, 6.11, 0.11], [0.24, 7.21, 7.52], [10.36, 5.66, 5.3], [1.55, 10.73, 2.61], [4.16, 6.35, 1.75], [7.4, 6.06, 2.81], [10.5, 1.16, 4.25], [3.77, 8.82, 3.76], [7.13, 7.55, 5.95], [4.22, 10.35, 8.43], [7.01, 10.98, 8.81], [10.62, 9.37, 0.69], [10.66, 10.82, 8.63], [8.0, 0.55, 1.2], [1.59, 0.82, 6.48], [9.68, 8.99, 6.02], [7.46, 3.37, 2.0], [4.14, 9.35, 1.08], [4.88, 7.63, 7.03], [10.86, 4.59, 9.25], [2.56, 8.01, 9.91], [4.67, 0.29, 10.66], [5.18, 10.13, 5.86], [11.07, 7.09, 10.57], [2.79, 5.32, 9.7], [5.57, 0.05, 2.68], [10.9, 7.82, 3.9], [9.41, 9.87, 3.2], [1.31, 2.29, 3.26], [11.1, 3.12, 6.73], [10.16, 6.48, 1.96], [6.6, 5.6, 8.93], [9.75, 3.74, 0.39], [6.77, 3.46, 5.13], [6.6, 8.75, 3.49], [1.56, 7.8, 2.11], [4.66, 6.38, 4.53], [1.63, 4.97, 6.95], [9.73, 2.09, 9.18], [8.79, 4.64, 7.24], [2.05, 9.15, 6.77], [3.79, 2.31, 9.43], [7.89, 8.95, 1.12], [8.87, 8.72, 9.7], [10.84, 1.21, 0.23]]}}, "density": {"method": "The volume that VASP's r²SCAN+rVV10 gave after the learned potential's quench.", "known_error": "It was 4% from the measured density (root mean square) in 45 oxide glasses and dense films.", "g_per_cm3": 7.7}, "thermal_conductivity": {"method": "Calculated by the harmonic theory of Allen and Feldman, in r²SCAN+rVV10 without spin, by our plane-wave PAW DFT code. That relaxed the cell's atoms again at its volume, to 0.003 eV/Å, and found its force constants by perturbation theory, at 500 eV and Γ. They were interpolated to 4×4×4 wavevectors, with the long-ranged forces of the Born charges. A mode's diffusivity sums its couplings to the others by the heat flux, and we gave that sum's delta function a Gaussian's standard deviation of 0.98 meV, which is four spacings of the lower half of the modes. The modes have Bose–Einstein statistics, and the structure is frozen at every temperature. Anharmonicity, the long free paths of sound waves, any electrons' heat and a film's interfaces are left out.", "known_error": "It usually reads low, and it failed its check on films. For about 55 bulk oxide glasses at room temperature, it gave a median 0.8 of the measured value, and 0.65 to 1.1 for eight in ten. About a quarter of those were measured as diffusivities, which we multiplied by our own heat capacities. For 19 oxide and nitride films the median was 0.8 too, but that range was 0.5 to 1.6, and it predicted the changes between one laboratory's films no better than assuming none. In–Zn and In–Ga–Zn oxides read 0.45 to 0.75, and no oxide of Hf or Zr could be checked. Other temperatures are nearly unchecked, and the cold values can be much lower still, as Si₃N₄'s was at 100 K.", "at_300_k_w_per_m_k": 0.721, "along_x_y_and_z_at_300_k_w_per_m_k": [0.771, 0.71, 0.681], "by_temperature_w_per_m_k": {"100 K": 0.382, "150 K": 0.514, "200 K": 0.609, "250 K": 0.675, "300 K": 0.721, "400 K": 0.776, "500 K": 0.806, "600 K": 0.824}}, "dielectric_response": {"method": "Perturbation theory in r²SCAN+rVV10 by our DFT code, on a shifted 2×2×2 mesh, with the ions' part from the harmonic modes at Γ. One soft mode can dominate that part in a cell.", "known_error": "These weren't themselves checked against measurements. In 356 oxide cells both constants were a median 2% above those of a method in VASP, whose static constant erred by about 25% against measured oxides. That one was 1.6 to 1.8 times too high for five of nine films with much La or Zr, and only 0.4 to 0.6 of the four highest measured constants, those of Nb₂O₅, SrTa₂O₆, LaLuO₃ and a bismuth borate.", "electronic_dielectric_constant": 4.2, "static_dielectric_constant": 21.7, "mean_born_charges_e": {"Hf": 4.86, "La": 4.15, "O": -2.56}}, "notes_on_the_results": {"remarks": ["1 of the 6 melts showed Bragg peaks at first, and ended amorphous only when cooled again, faster."]}, "run_times": ["r²SCAN+rVV10 relaxation, perturbation theory with a field and Allen–Feldman sums in our DFT code (97 atoms): 957 s on 16 vCPUs (AMD EPYC)."]}